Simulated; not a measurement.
{"material": "AuZn on Ge(110)", "family": "metallic compounds on silicon and germanium", "design": {"semiconductor": "Ge", "face": "(110)", "contact": "AuZn"}, "name": "AuZn on Ge(110)", "semiconductor": "Ge", "semiconductor_face": "(110)", "contact": "AuZn", "contact_structure": "relaxed from COD 1510322", "contact_space_group": "Pm-3m", "spin": "none, so any magnetic order is left out", "terminating_element": null, "segregated_element": null, "method": "Periodic cells of alternating semiconductor and contact, each with two interfaces and its own orientation of the contact, which takes the strain. The learned potential PET-MAD chose each cell's endings and arrangement. Our DFT code then relaxed all but the semiconductor's middle in r²SCAN (PAW, 480 eV). A barrier joins r²SCAN's Fermi level to the bulk's HSE06 band edges through the electrostatic potential in that middle, with spin–orbit coupling in the valence edge. It and the interface energy are means of the cell's two interfaces. The interface energy is against the bulk semiconductor and the strained contact, whose strain energy is the learned potential's, at the chemical potentials given, which are in the middle of any range that is left free, and against the pure element for any added atoms. That with no reservoir has each cell at the potentials that favour it least, of those that the two crystals allow. A relaxation has settled once its forces are under 0.12 eV/Å and the next step promises under 0.03 eV, or once they are under 0.35 eV/Å and two steps have gained under 0.03 eV.", "check_against_measurements": {"summary": "This method failed its comparison with measurements on such contacts. Against published barriers of 12 compound contacts on Si and Ge, half of them sputtered nitrides and most with one reading, it was 0.30 eV off (root mean square). The difference between two contacts was 0.36 eV off, which is worse than the 0.26 eV of predicting none, and had the right sign in only 7 of 18 pairs that differ by 0.2 eV or more. Three of the nitrides, including the worst miss, had an amorphous layer at the interface, which the calculation lacks, but it fails without them too. SiGe and interface energies are unchecked. So these values are this method's, and aren't known to be a real contact's.", "properties": {}}, "known_limit": "In the comparison with measurements, six of the seven contacts on Ge whose electron barriers were calculated under 0.35 eV measure 0.49 to 0.60 eV. So a low calculated electron barrier on Ge, or a high one for holes, is probably not a real contact's.", "notes": ["every interface is clean and at 0 K; the search lets the outer 3 to 4 Å of each crystal mix, which for a reactive metal can take up most or all of the contact, as that may be only 11 Å thick", "the search is short and can miss the lowest arrangement, and the barriers have no image lowering or band bending", "the k-mesh is shifted to leave out the zone's centre, so states at a band's very edge aren't sampled; a negative barrier means that the Fermi level lies in the band, and its size is rough", "VASP supplied the band edges' small steps from the k-mesh to the true extrema, and the spin–orbit shift"], "caution": "Some of these results are doubtful; see the notes after them.", "electron_barrier_eV": 0.69, "hole_barrier_eV": -0.04, "hse06_band_gap_eV": 0.65, "interface_energy_J_per_m2": 0.7, "interface_energy_with_no_reservoir_J_per_m2": 0.79, "values_are": "means over the cells", "cells_without_a_result": 0, "barrier_standard_error_eV": 0.07, "barrier_standard_error_is": "from the 0.14 eV by which such a contact's cells usually scatter", "chemical_potentials_against_the_elements_eV": {"Ge": 0.0, "Au": -0.22, "Zn": -0.22}, "cells": [{"contact_face": "(100)", "contact_strains_percent": [4.1, -1.9], "area_angstrom2": 91.1, "formula": "Au40Ge104Zn45", "electron_barrier_eV": 0.73, "hole_barrier_eV": -0.08, "interface_energy_J_per_m2": 0.67, "k_mesh": [4, 4, 1], "largest_force_eV_per_angstrom": 0.041, "relaxation_settled": true, "thickest_mixed_layer_angstrom": 0.0, "contact_atoms": 85, "contact_atoms_over_3.6_angstrom_from_the_semiconductors": 65, "structure_from_the_learned_potential": {"lattice_angstrom": [[8.027, 5.676, 0.0], [-8.027, 5.676, 0.0], [-2.667, 1.889, 41.473]], "species": ["Zn", "Zn", "Zn", "Zn", "Zn", "Zn", "Zn", "Zn", "Zn", "Au", "Au", "Au", "Au", "Au", "Au", "Au", "Au", "Au", "Zn", "Zn", "Zn", "Zn", "Zn", "Zn", "Zn", "Zn", "Zn", "Au", "Au", "Ge", "Ge", "Ge", "Ge", "Ge", "Ge", "Ge", "Ge", "Ge", "Ge", "Ge", "Ge", "Ge", "Ge", "Ge", "Ge", "Ge", "Ge", "Ge", "Ge", "Ge", "Ge", "Ge", "Ge", "Ge", "Ge", "Ge", "Ge", "Ge", "Ge", "Ge", "Ge", "Ge", "Ge", "Ge", "Ge", "Ge", "Ge", "Ge", "Ge", "Ge", "Ge", "Ge", "Ge", "Ge", "Ge", "Ge", "Ge", "Ge", "Ge", "Ge", "Ge", "Ge", "Ge", "Ge", "Ge", "Ge", "Ge", "Ge", "Ge", "Ge", "Ge", "Ge", "Ge", "Ge", "Ge", "Ge", "Ge", "Ge", "Ge", "Ge", "Ge", "Ge", "Ge", "Ge", "Ge", "Ge", "Ge", "Ge", "Ge", "Ge", "Ge", "Ge", "Ge", "Ge", "Ge", "Ge", "Ge", "Ge", "Ge", "Ge", "Ge", "Ge", "Ge", "Ge", "Ge", "Ge", "Ge", "Ge", "Ge", "Ge", "Ge", "Ge", "Ge", "Au", "Au", "Zn", "Zn", "Zn", "Zn", "Zn", "Zn", "Zn", "Zn", "Zn", "Au", "Au", "Au", "Au", "Au", "Au", "Au", "Au", "Au", "Zn", "Zn", "Zn", "Zn", "Zn", "Zn", "Zn", "Zn", "Zn", "Au", "Au", "Au", "Au", "Au", "Au", "Au", "Au", "Au", "Zn", "Zn", "Zn", "Zn", "Zn", "Zn", "Zn", "Zn", "Zn", "Au", "Au", "Au", "Au", "Au", "Au", "Au", "Au", "Au"], "cartesian_positions_angstrom": [[4.451, 5.687, -17.701], [-2.427, 7.073, -17.688], [1.899, 7.58, -17.682], [0.117, 5.212, -17.68], [-4.239, 4.356, -17.649], [-1.778, 2.737, -17.645], [2.756, 3.202, -17.644], [-0.744, 9.574, -17.637], [1.012, 0.721, -17.61], [6.596, 6.169, -16.269], [-4.574, 6.598, -16.265], [0.427, 3.04, -16.11], [1.585, 9.743, -16.106], [5.014, 3.55, -16.082], [-1.97, 5.034, -15.97], [3.987, 7.731, -15.978], [-0.256, 7.42, -15.95], [2.278, 5.35, -15.948], [-7.019, 6.393, -14.874], [-4.167, 4.363, -14.697], [-1.849, 2.725, -14.7], [-0.718, 9.715, -14.706], [2.721, 3.051, -14.706], [0.123, 5.279, -14.367], [1.891, 7.501, -14.37], [-2.383, 7.218, -14.322], [4.394, 5.563, -14.315], [6.897, 6.295, -13.37], [-4.884, 6.474, -13.366], [1.947, 8.474, -12.153], [0.063, 4.303, -12.149], [-2.099, 8.384, -12.131], [4.106, 4.39, -12.126], [-1.93, 2.851, -12.106], [-4.086, 4.252, -12.103], [2.121, 2.884, -12.084], [-0.113, 9.89, -12.083], [1.986, 7.119, -10.087], [0.018, 5.651, -10.081], [-2.01, 7.054, -10.067], [-5.996, 7.093, -10.074], [8.013, 5.679, -10.072], [4.018, 5.72, -10.062], [-2.003, 1.464, -10.044], [-4.011, 5.628, -10.036], [-2.007, 8.498, -8.057], [4.017, 4.272, -8.056], [1.996, 8.501, -8.043], [2.01, 2.832, -8.041], [0.01, 4.268, -8.04], [-0.002, 9.94, -8.041], [-1.999, 2.851, -8.017], [-4.021, 4.242, -8.012], [2.007, 7.095, -6.02], [-2.007, 7.095, -6.02], [6.02, 7.095, -6.02], [-6.02, 7.095, -6.02], [-4.013, 5.676, -6.02], [0.0, 0.0, -6.02], [0.0, 5.676, -6.02], [4.013, 5.676, -6.02], [-4.013, 4.257, -4.013], [0.0, 9.932, -4.013], [0.0, 4.257, -4.013], [4.013, 4.257, -4.013], [-2.007, 8.514, -4.013], [2.007, 2.838, -4.013], [2.007, 8.514, -4.013], [-2.007, 2.838, -4.013], [-2.007, 7.095, -2.007], [-6.02, 7.095, -2.007], [2.007, 7.095, -2.007], [6.02, 7.095, -2.007], [-8.027, 5.676, -2.007], [4.013, 5.676, -2.007], [-4.013, 5.676, -2.007], [0.0, 5.676, -2.007], [0.0, 9.932, 0.0], [4.013, 4.257, 0.0], [-4.013, 4.257, 0.0], [0.0, 4.257, 0.0], [2.007, 2.838, 0.0], [-2.007, 2.838, 0.0], [-2.007, 8.514, 0.0], [2.007, 8.514, 0.0], [-6.02, 7.095, 2.007], [6.02, 7.095, 2.007], [-2.007, 7.095, 2.007], [2.007, 7.095, 2.007], [4.013, 5.676, 2.007], [0.0, 5.676, 2.007], [-8.027, 5.676, 2.007], [-4.013, 5.676, 2.007], [4.013, 4.257, 4.013], [0.0, 4.257, 4.013], [0.0, 9.932, 4.013], [-4.013, 4.257, 4.013], [-2.007, 2.838, 4.013], [2.007, 8.514, 4.013], [2.007, 2.838, 4.013], [-2.007, 8.514, 4.013], [6.02, 7.095, 6.02], [2.007, 7.095, 6.02], [-6.02, 7.095, 6.02], [-2.007, 7.095, 6.02], [0.0, 5.676, 6.02], [-4.013, 5.676, 6.02], [4.013, 5.676, 6.02], [0.0, 0.0, 6.02], [-4.024, 4.24, 8.013], [-2.001, 2.851, 8.016], [-0.005, 9.938, 8.04], [0.009, 4.266, 8.04], [2.009, 2.83, 8.041], [1.993, 8.5, 8.043], [4.014, 4.271, 8.055], [-2.01, 8.496, 8.057], [-4.016, 5.628, 10.037], [-2.009, 1.46, 10.04], [-2.014, 7.05, 10.065], [4.015, 5.714, 10.065], [8.006, 5.677, 10.071], [-6.003, 7.089, 10.071], [0.016, 5.648, 10.083], [1.984, 7.115, 10.086], [-0.117, 9.887, 12.08], [2.116, 2.878, 12.08], [-4.092, 4.246, 12.101], [-1.936, 2.847, 12.102], [4.102, 4.38, 12.125], [-2.1, 8.38, 12.128], [0.058, 4.294, 12.15], [1.942, 8.47, 12.15], [6.901, 6.296, 13.366], [-4.881, 6.473, 13.368], [-2.375, 7.208, 14.314], [4.397, 5.552, 14.311], [0.11, 5.279, 14.365], [1.879, 7.49, 14.362], [2.731, 3.047, 14.7], [-0.706, 9.723, 14.708], [-1.85, 2.729, 14.692], [-4.161, 4.367, 14.697], [-7.015, 6.375, 14.873], [2.271, 5.343, 15.939], [3.981, 7.728, 15.956], [-0.265, 7.421, 15.953], [-1.97, 5.031, 15.986], [-3.001, 9.222, 16.078], [0.429, 3.028, 16.1], [1.591, 9.729, 16.116], [-4.577, 6.595, 16.27], [6.594, 6.179, 16.266], [2.762, 3.198, 17.63], [-0.74, 9.575, 17.637], [-7.018, 6.382, 17.608], [0.126, 5.194, 17.678], [-4.225, 4.35, 17.64], [1.906, 7.555, 17.675], [-1.771, 2.742, 17.651], [4.445, 5.698, 17.681], [-2.431, 7.09, 17.694], [2.315, 5.383, 19.216], [4.13, 7.921, 19.213], [-2.106, 4.855, 19.215], [-3.009, 9.244, 19.201], [6.8, 6.11, 19.182], [0.55, 2.9, 19.187], [-0.284, 7.364, 19.212], [1.483, 9.851, 19.18], [-4.789, 6.665, 19.179], [0.108, 5.092, 20.762], [1.92, 7.624, 20.749], [-4.337, 4.49, 20.732], [2.799, 3.205, 20.724], [4.581, 5.777, 20.749], [-1.663, 2.62, 20.748], [-2.568, 7.041, 20.719], [-0.758, 9.571, 20.705], [-7.011, 6.37, 20.718], [2.354, 5.414, 22.271], [4.138, 7.991, 22.292], [-2.137, 4.809, 22.291], [-2.961, 9.274, 22.259], [6.828, 6.086, 22.284], [0.574, 2.873, 22.291], [-0.364, 7.297, 22.257], [1.456, 9.811, 22.257], [-4.78, 6.73, 22.26]]}, "structure_relaxed_in_r2scan": {"lattice_angstrom": [[8.027, 5.676, 0.0], [-8.027, 5.676, 0.0], [-2.656, 1.921, 41.523]], "species": ["Zn", "Zn", "Zn", "Zn", "Zn", "Zn", "Zn", "Zn", "Zn", "Au", "Au", "Au", "Au", "Au", "Au", "Au", "Au", "Au", "Zn", "Zn", "Zn", "Zn", "Zn", "Zn", "Zn", "Zn", "Zn", "Au", "Au", "Ge", "Ge", "Ge", "Ge", "Ge", "Ge", "Ge", "Ge", "Ge", "Ge", "Ge", "Ge", "Ge", "Ge", "Ge", "Ge", "Ge", "Ge", "Ge", "Ge", "Ge", "Ge", "Ge", "Ge", "Ge", "Ge", "Ge", "Ge", "Ge", "Ge", "Ge", "Ge", "Ge", "Ge", "Ge", "Ge", "Ge", "Ge", "Ge", "Ge", "Ge", "Ge", "Ge", "Ge", "Ge", "Ge", "Ge", "Ge", "Ge", "Ge", "Ge", "Ge", "Ge", "Ge", "Ge", "Ge", "Ge", "Ge", "Ge", "Ge", "Ge", "Ge", "Ge", "Ge", "Ge", "Ge", "Ge", "Ge", "Ge", "Ge", "Ge", "Ge", "Ge", "Ge", "Ge", "Ge", "Ge", "Ge", "Ge", "Ge", "Ge", "Ge", "Ge", "Ge", "Ge", "Ge", "Ge", "Ge", "Ge", "Ge", "Ge", "Ge", "Ge", "Ge", "Ge", "Ge", "Ge", "Ge", "Ge", "Ge", "Ge", "Ge", "Ge", "Ge", "Au", "Au", "Zn", "Zn", "Zn", "Zn", "Zn", "Zn", "Zn", "Zn", "Zn", "Au", "Au", "Au", "Au", "Au", "Au", "Au", "Au", "Au", "Zn", "Zn", "Zn", "Zn", "Zn", "Zn", "Zn", "Zn", "Zn", "Au", "Au", "Au", "Au", "Au", "Au", "Au", "Au", "Au", "Zn", "Zn", "Zn", "Zn", "Zn", "Zn", "Zn", "Zn", "Zn", "Au", "Au", "Au", "Au", "Au", "Au", "Au", "Au", "Au"], "cartesian_positions_angstrom": [[4.428, 5.667, -17.688], [-2.408, 7.051, -17.668], [1.9, 7.552, -17.671], [0.093, 5.216, -17.67], [-4.222, 4.323, -17.599], [-1.799, 2.751, -17.605], [2.74, 3.189, -17.616], [-0.763, 9.562, -17.608], [1.0, 0.714, -17.595], [6.578, 6.169, -16.263], [-4.575, 6.594, -16.259], [0.407, 3.027, -16.077], [1.592, 9.751, -16.088], [4.999, 3.54, -16.031], [-1.974, 5.056, -15.919], [3.991, 7.712, -15.95], [-0.227, 7.427, -15.954], [2.249, 5.338, -15.949], [-7.02, 6.392, -14.872], [-4.178, 4.344, -14.666], [-1.85, 2.737, -14.663], [-0.717, 9.711, -14.706], [2.706, 3.05, -14.69], [0.128, 5.293, -14.343], [1.898, 7.481, -14.348], [-2.356, 7.223, -14.31], [4.374, 5.563, -14.318], [6.888, 6.272, -13.359], [-4.87, 6.489, -13.349], [1.944, 8.491, -12.139], [0.072, 4.295, -12.132], [-2.093, 8.389, -12.114], [4.113, 4.391, -12.113], [-1.926, 2.855, -12.063], [-4.077, 4.25, -12.057], [2.133, 2.886, -12.034], [-0.114, 9.901, -12.03], [1.981, 7.128, -10.068], [0.029, 5.654, -10.064], [-1.998, 7.047, -10.052], [-5.992, 7.084, -10.047], [8.007, 5.696, -10.043], [4.01, 5.737, -10.054], [-2.012, 1.47, -10.019], [-4.0, 5.635, -10.014], [-2.004, 8.505, -8.055], [4.014, 4.27, -8.058], [2.0, 8.508, -8.035], [2.01, 2.839, -8.031], [0.01, 4.265, -8.036], [0.001, 9.935, -8.031], [-1.999, 2.858, -8.004], [-4.018, 4.239, -8.004], [2.007, 7.095, -6.02], [-2.007, 7.095, -6.02], [6.02, 7.095, -6.02], [-6.02, 7.095, -6.02], [-4.013, 5.676, -6.02], [0.0, 0.0, -6.02], [0.0, 5.676, -6.02], [4.013, 5.676, -6.02], [-4.013, 4.257, -4.013], [0.0, 9.932, -4.013], [0.0, 4.257, -4.013], [4.013, 4.257, -4.013], [-2.007, 8.514, -4.013], [2.007, 2.838, -4.013], [2.007, 8.514, -4.013], [-2.007, 2.838, -4.013], [-2.007, 7.095, -2.007], [-6.02, 7.095, -2.007], [2.007, 7.095, -2.007], [6.02, 7.095, -2.007], [-8.027, 5.676, -2.007], [4.013, 5.676, -2.007], [-4.013, 5.676, -2.007], [0.0, 5.676, -2.007], [0.0, 9.932, 0.0], [4.013, 4.257, 0.0], [-4.013, 4.257, 0.0], [0.0, 4.257, 0.0], [2.007, 2.838, 0.0], [-2.007, 2.838, 0.0], [-2.007, 8.514, 0.0], [2.007, 8.514, 0.0], [-6.02, 7.095, 2.007], [6.02, 7.095, 2.007], [-2.007, 7.095, 2.007], [2.007, 7.095, 2.007], [4.013, 5.676, 2.007], [0.0, 5.676, 2.007], [-8.027, 5.676, 2.007], [-4.013, 5.676, 2.007], [4.013, 4.257, 4.013], [0.0, 4.257, 4.013], [0.0, 9.932, 4.013], [-4.013, 4.257, 4.013], [-2.007, 2.838, 4.013], [2.007, 8.514, 4.013], [2.007, 2.838, 4.013], [-2.007, 8.514, 4.013], [6.02, 7.095, 6.02], [2.007, 7.095, 6.02], [-6.02, 7.095, 6.02], [-2.007, 7.095, 6.02], [0.0, 5.676, 6.02], [-4.013, 5.676, 6.02], [4.013, 5.676, 6.02], [0.0, 0.0, 6.02], [-4.022, 4.236, 8.003], [-2.004, 2.855, 8.003], [-0.004, 9.931, 8.03], [0.005, 4.26, 8.033], [2.005, 2.835, 8.03], [1.996, 8.504, 8.036], [4.01, 4.264, 8.054], [-2.008, 8.5, 8.057], [-4.009, 5.624, 10.018], [-2.021, 1.458, 10.013], [-2.005, 7.034, 10.053], [4.003, 5.723, 10.05], [7.998, 5.686, 10.046], [-6.001, 7.074, 10.043], [0.023, 5.642, 10.065], [1.975, 7.114, 10.062], [-0.128, 9.881, 12.031], [2.12, 2.869, 12.029], [-4.096, 4.237, 12.06], [-1.944, 2.845, 12.054], [4.099, 4.379, 12.111], [-2.108, 8.376, 12.112], [0.061, 4.28, 12.137], [1.934, 8.472, 12.129], [6.879, 6.279, 13.345], [-4.878, 6.494, 13.353], [-2.365, 7.203, 14.315], [4.363, 5.548, 14.305], [0.108, 5.292, 14.343], [1.877, 7.473, 14.339], [2.726, 3.054, 14.7], [-0.696, 9.719, 14.686], [-1.844, 2.747, 14.66], [-4.168, 4.353, 14.658], [-7.022, 6.374, 14.866], [2.235, 5.337, 15.947], [3.98, 7.709, 15.913], [-0.242, 7.43, 15.946], [-1.983, 5.053, 15.945], [-2.991, 9.228, 16.021], [0.416, 3.016, 16.077], [1.603, 9.738, 16.071], [-4.569, 6.592, 16.254], [6.588, 6.176, 16.251], [2.771, 3.198, 17.595], [-0.734, 9.577, 17.607], [-7.018, 6.375, 17.587], [0.11, 5.21, 17.662], [-4.219, 4.333, 17.597], [1.916, 7.544, 17.661], [-1.794, 2.765, 17.592], [4.419, 5.708, 17.654], [-2.421, 7.099, 17.678], [2.313, 5.35, 19.22], [4.136, 7.934, 19.2], [-2.103, 4.862, 19.186], [-2.998, 9.262, 19.176], [6.796, 6.134, 19.17], [0.534, 2.898, 19.157], [-0.284, 7.404, 19.205], [1.505, 9.845, 19.142], [-4.798, 6.669, 19.158], [0.096, 5.09, 20.772], [1.922, 7.625, 20.765], [-4.337, 4.498, 20.752], [2.798, 3.197, 20.741], [4.58, 5.803, 20.771], [-1.667, 2.642, 20.776], [-2.57, 7.053, 20.742], [-0.746, 9.589, 20.734], [-7.009, 6.362, 20.731], [2.344, 5.416, 22.335], [4.151, 8.007, 22.351], [-2.155, 4.833, 22.367], [-2.957, 9.324, 22.29], [6.845, 6.107, 22.352], [0.581, 2.869, 22.341], [-0.363, 7.276, 22.301], [1.455, 9.821, 22.322], [-4.783, 6.738, 22.306]]}}, {"contact_face": "(210)", "contact_strains_percent": [4.1, -1.3], "area_angstrom2": 68.3, "formula": "Au25Ge78Zn26", "electron_barrier_eV": 0.71, "hole_barrier_eV": -0.06, "interface_energy_J_per_m2": 0.7, "k_mesh": [4, 4, 1], "largest_force_eV_per_angstrom": 0.069, "relaxation_settled": true, "thickest_mixed_layer_angstrom": 0.0, "contact_atoms": 51, "contact_atoms_over_3.6_angstrom_from_the_semiconductors": 35, "structure_from_the_learned_potential": {"lattice_angstrom": [[4.013, 5.676, 0.0], [-8.027, 5.676, 0.0], [-4.189, 0.033, 38.752]], "species": ["Au", "Au", "Au", "Zn", "Zn", "Zn", "Au", "Au", "Au", "Zn", "Zn", "Au", "Au", "Zn", "Zn", "Ge", "Ge", "Ge", "Ge", "Ge", "Ge", "Ge", "Ge", "Ge", "Ge", "Ge", "Ge", "Ge", "Ge", "Ge", "Ge", "Ge", "Ge", "Ge", "Ge", "Ge", "Ge", "Ge", "Ge", "Ge", "Ge", "Ge", "Ge", "Ge", "Ge", "Ge", "Ge", "Ge", "Ge", "Ge", "Ge", "Ge", "Ge", "Ge", "Ge", "Ge", "Ge", "Ge", "Ge", "Ge", "Ge", "Ge", "Ge", "Ge", "Ge", "Ge", "Ge", "Ge", "Ge", "Ge", "Ge", "Ge", "Ge", "Ge", "Ge", "Ge", "Ge", "Ge", "Ge", "Ge", "Ge", "Ge", "Ge", "Ge", "Ge", "Ge", "Ge", "Ge", "Ge", "Ge", "Ge", "Ge", "Ge", "Zn", "Zn", "Au", "Au", "Zn", "Zn", "Au", "Au", "Au", "Zn", "Zn", "Zn", "Au", "Au", "Au", "Zn", "Zn", "Zn", "Au", "Au", "Au", "Zn", "Zn", "Zn", "Au", "Au", "Au", "Zn", "Zn", "Zn", "Au", "Au", "Au", "Zn", "Zn", "Zn"], "cartesian_positions_angstrom": [[-6.697, 6.517, -16.848], [-4.239, 4.792, -16.858], [-1.024, 2.754, -16.404], [-1.631, 5.331, -16.11], [1.347, 3.678, -15.654], [-4.158, 8.013, -15.502], [1.044, 6.294, -15.493], [-1.588, 7.775, -14.782], [-4.497, 10.639, -14.699], [-5.925, 4.699, -14.784], [-3.137, 3.23, -14.842], [-6.33, 7.229, -14.169], [-3.577, 5.737, -14.124], [-0.991, 1.726, -13.966], [-0.712, 5.661, -13.658], [-4.037, 9.923, -12.262], [-1.968, 8.506, -12.269], [1.955, 2.841, -12.07], [-3.971, 4.302, -12.086], [-1.988, 2.794, -12.005], [-0.038, 4.269, -11.87], [-4.008, 11.31, -10.151], [-6.026, 7.084, -10.069], [-1.999, 7.145, -10.124], [2.011, 7.058, -10.018], [-3.995, 5.701, -10.056], [-0.016, 5.7, -9.936], [-4.016, 9.945, -8.073], [-6.02, 8.499, -8.044], [-2.001, 2.825, -8.027], [-2.008, 8.52, -8.063], [-4.002, 4.268, -8.044], [-0.003, 4.245, -7.986], [-2.007, 7.095, -6.02], [-6.02, 7.095, -6.02], [2.007, 7.095, -6.02], [-4.013, 5.676, -6.02], [-8.027, 5.676, -6.02], [0.0, 5.676, -6.02], [-4.013, 4.257, -4.013], [-4.013, 9.932, -4.013], [0.0, 4.257, -4.013], [-2.007, 8.514, -4.013], [-6.02, 8.514, -4.013], [-2.007, 2.838, -4.013], [-2.007, 7.095, -2.007], [-6.02, 7.095, -2.007], [2.007, 7.095, -2.007], [-4.013, 5.676, -2.007], [-8.027, 5.676, -2.007], [0.0, 5.676, -2.007], [-4.013, 4.257, 0.0], [-4.013, 9.932, 0.0], [0.0, 4.257, 0.0], [-2.007, 8.514, 0.0], [-6.02, 8.514, 0.0], [-2.007, 2.838, 0.0], [-2.007, 7.095, 2.007], [-6.02, 7.095, 2.007], [2.007, 7.095, 2.007], [-4.013, 5.676, 2.007], [-8.027, 5.676, 2.007], [0.0, 5.676, 2.007], [-4.013, 4.257, 4.013], [-4.013, 9.932, 4.013], [0.0, 4.257, 4.013], [-2.007, 8.514, 4.013], [-6.02, 8.514, 4.013], [-2.007, 2.838, 4.013], [-2.007, 7.095, 6.02], [-6.02, 7.095, 6.02], [2.007, 7.095, 6.02], [-4.013, 5.676, 6.02], [-8.027, 5.676, 6.02], [0.0, 5.676, 6.02], [-2.005, 2.852, 7.985], [-4.012, 9.927, 8.063], [-0.006, 4.268, 8.023], [-4.014, 4.273, 8.043], [1.996, 2.827, 8.044], [-2.004, 8.503, 8.072], [2.024, 7.069, 9.932], [-0.006, 5.716, 10.009], [-6.04, 7.07, 10.056], [-4.021, 11.302, 10.124], [-4.007, 5.689, 10.064], [-2.013, 7.138, 10.149], [-1.968, 2.83, 11.859], [-0.018, 4.299, 11.991], [-6.062, 8.469, 12.086], [-3.961, 4.258, 12.064], [-4.052, 9.938, 12.266], [-1.98, 8.524, 12.258], [-1.271, 1.45, 13.646], [-1.009, 5.372, 13.955], [-6.443, 7.043, 14.138], [-3.701, 5.552, 14.161], [1.128, 3.878, 14.826], [-4.08, 8.079, 14.805], [-1.498, 7.805, 14.685], [-4.436, 10.674, 14.768], [0.986, 6.487, 15.479], [-5.881, 4.735, 15.468], [-3.353, 3.431, 15.654], [-0.363, 1.78, 16.099], [-0.979, 4.357, 16.394], [-5.779, 8.025, 16.854], [-3.314, 6.263, 16.844], [-0.854, 7.057, 17.34], [-3.233, 8.807, 17.401], [2.3, 5.017, 17.203], [-4.782, 4.015, 17.936], [-7.243, 5.709, 17.763], [-2.292, 2.284, 17.977], [-2.154, 4.841, 18.786], [-5.032, 6.544, 19.0], [0.307, 2.77, 18.64], [-2.593, 7.421, 19.7], [-5.124, 9.242, 19.392], [0.436, 5.403, 19.076], [-0.005, 7.983, 19.969], [-2.492, 10.07, 20.086], [2.894, 6.273, 19.72], [-3.895, 4.857, 20.766], [-6.937, 7.106, 20.942], [-1.405, 3.114, 20.803], [-1.303, 5.748, 21.408], [-4.458, 7.818, 21.558], [1.05, 4.0, 21.406]]}, "structure_relaxed_in_r2scan": {"lattice_angstrom": [[4.013, 5.676, 0.0], [-8.027, 5.676, 0.0], [-4.262, -0.091, 38.625]], "species": ["Au", "Au", "Au", "Zn", "Zn", "Zn", "Au", "Au", "Au", "Zn", "Zn", "Au", "Au", "Zn", "Zn", "Ge", "Ge", "Ge", "Ge", "Ge", "Ge", "Ge", "Ge", "Ge", "Ge", "Ge", "Ge", "Ge", "Ge", "Ge", "Ge", "Ge", "Ge", "Ge", "Ge", "Ge", "Ge", "Ge", "Ge", "Ge", "Ge", "Ge", "Ge", "Ge", "Ge", "Ge", "Ge", "Ge", "Ge", "Ge", "Ge", "Ge", "Ge", "Ge", "Ge", "Ge", "Ge", "Ge", "Ge", "Ge", "Ge", "Ge", "Ge", "Ge", "Ge", "Ge", "Ge", "Ge", "Ge", "Ge", "Ge", "Ge", "Ge", "Ge", "Ge", "Ge", "Ge", "Ge", "Ge", "Ge", "Ge", "Ge", "Ge", "Ge", "Ge", "Ge", "Ge", "Ge", "Ge", "Ge", "Ge", "Ge", "Ge", "Zn", "Zn", "Au", "Au", "Zn", "Zn", "Au", "Au", "Au", "Zn", "Zn", "Zn", "Au", "Au", "Au", "Zn", "Zn", "Zn", "Au", "Au", "Au", "Zn", "Zn", "Zn", "Au", "Au", "Au", "Zn", "Zn", "Zn", "Au", "Au", "Au", "Zn", "Zn", "Zn"], "cartesian_positions_angstrom": [[-6.681, 6.597, -16.828], [-4.265, 4.902, -16.789], [-1.013, 2.773, -16.361], [-1.638, 5.319, -16.046], [1.36, 3.67, -15.584], [-4.182, 7.963, -15.478], [1.044, 6.3, -15.417], [-1.621, 7.74, -14.711], [-4.495, 10.649, -14.687], [-5.92, 4.635, -14.723], [-3.128, 3.255, -14.785], [-6.33, 7.163, -14.121], [-3.616, 5.752, -14.069], [-0.97, 1.737, -13.938], [-0.739, 5.621, -13.628], [-4.036, 9.906, -12.248], [-1.963, 8.517, -12.247], [1.944, 2.841, -12.072], [-3.968, 4.278, -12.056], [-1.992, 2.789, -11.969], [-0.034, 4.25, -11.851], [-4.006, 11.307, -10.141], [-6.033, 7.083, -10.06], [-1.996, 7.135, -10.116], [2.014, 7.036, -9.992], [-3.994, 5.709, -10.046], [-0.018, 5.696, -9.924], [-4.014, 9.936, -8.07], [-6.022, 8.502, -8.041], [-2.005, 2.829, -8.025], [-2.007, 8.522, -8.064], [-4.004, 4.266, -8.044], [-0.004, 4.241, -7.982], [-2.007, 7.095, -6.02], [-6.02, 7.095, -6.02], [2.007, 7.095, -6.02], [-4.013, 5.676, -6.02], [-8.027, 5.676, -6.02], [0.0, 5.676, -6.02], [-4.013, 4.257, -4.013], [-4.013, 9.932, -4.013], [0.0, 4.257, -4.013], [-2.007, 8.514, -4.013], [-6.02, 8.514, -4.013], [-2.007, 2.838, -4.013], [-2.007, 7.095, -2.007], [-6.02, 7.095, -2.007], [2.007, 7.095, -2.007], [-4.013, 5.676, -2.007], [-8.027, 5.676, -2.007], [0.0, 5.676, -2.007], [-4.013, 4.257, 0.0], [-4.013, 9.932, 0.0], [0.0, 4.257, 0.0], [-2.007, 8.514, 0.0], [-6.02, 8.514, 0.0], [-2.007, 2.838, 0.0], [-2.007, 7.095, 2.007], [-6.02, 7.095, 2.007], [2.007, 7.095, 2.007], [-4.013, 5.676, 2.007], [-8.027, 5.676, 2.007], [0.0, 5.676, 2.007], [-4.013, 4.257, 4.013], [-4.013, 9.932, 4.013], [0.0, 4.257, 4.013], [-2.007, 8.514, 4.013], [-6.02, 8.514, 4.013], [-2.007, 2.838, 4.013], [-2.007, 7.095, 6.02], [-6.02, 7.095, 6.02], [2.007, 7.095, 6.02], [-4.013, 5.676, 6.02], [-8.027, 5.676, 6.02], [0.0, 5.676, 6.02], [-2.003, 2.856, 7.984], [-4.012, 9.928, 8.07], [-0.001, 4.267, 8.027], [-4.011, 4.272, 8.046], [1.999, 2.829, 8.048], [-2.005, 8.513, 8.072], [2.026, 7.08, 9.93], [-0.006, 5.739, 9.995], [-6.036, 7.067, 10.056], [-4.022, 11.315, 10.125], [-3.997, 5.691, 10.068], [-2.011, 7.146, 10.147], [-1.968, 2.852, 11.859], [-0.008, 4.312, 11.974], [-6.061, 8.497, 12.071], [-3.942, 4.267, 12.089], [-4.055, 9.936, 12.262], [-1.977, 8.551, 12.257], [-1.241, 1.492, 13.638], [-1.008, 5.372, 13.948], [-6.39, 7.052, 14.11], [-3.688, 5.633, 14.135], [1.153, 3.88, 14.826], [-4.065, 8.16, 14.768], [-1.484, 7.812, 14.688], [-4.381, 10.728, 14.731], [0.994, 6.51, 15.443], [-5.836, 4.804, 15.479], [-3.344, 3.463, 15.608], [-0.339, 1.831, 16.062], [-0.962, 4.388, 16.391], [-5.722, 7.98, 16.819], [-3.291, 6.258, 16.836], [-0.836, 7.034, 17.353], [-3.203, 8.807, 17.358], [2.366, 4.981, 17.096], [-4.773, 3.999, 17.879], [-7.23, 5.718, 17.713], [-2.299, 2.357, 17.934], [-2.141, 4.904, 18.799], [-5.039, 6.502, 19.006], [0.31, 2.699, 18.614], [-2.707, 7.474, 19.736], [-5.133, 9.22, 19.344], [0.51, 5.31, 18.957], [-0.054, 7.883, 19.865], [-2.519, 10.092, 20.034], [2.866, 6.277, 19.636], [-3.92, 4.738, 20.721], [-6.982, 7.054, 20.926], [-1.435, 3.099, 20.78], [-1.363, 5.73, 21.318], [-4.557, 7.808, 21.592], [0.989, 3.948, 21.37]]}}, {"contact_face": "(100)", "contact_strains_percent": [4.1, -1.9], "area_angstrom2": 91.1, "formula": "Au36Ge104Zn43", "electron_barrier_eV": 0.69, "hole_barrier_eV": -0.03, "interface_energy_J_per_m2": 0.75, "k_mesh": [4, 2, 1], "largest_force_eV_per_angstrom": 0.097, "relaxation_settled": true, "thickest_mixed_layer_angstrom": 0.0, "contact_atoms": 79, "contact_atoms_over_3.6_angstrom_from_the_semiconductors": 59, "structure_from_the_learned_potential": {"lattice_angstrom": [[4.013, 5.676, 0.0], [-12.04, 5.676, 0.0], [5.344, -2.016, 40.522]], "species": ["Zn", "Zn", "Zn", "Zn", "Zn", "Zn", "Zn", "Zn", "Zn", "Au", "Au", "Au", "Au", "Au", "Au", "Au", "Au", "Au", "Zn", "Zn", "Zn", "Zn", "Zn", "Zn", "Zn", "Zn", "Ge", "Ge", "Ge", "Ge", "Ge", "Ge", "Ge", "Ge", "Ge", "Ge", "Ge", "Ge", "Ge", "Ge", "Ge", "Ge", "Ge", "Ge", "Ge", "Ge", "Ge", "Ge", "Ge", "Ge", "Ge", "Ge", "Ge", "Ge", "Ge", "Ge", "Ge", "Ge", "Ge", "Ge", "Ge", "Ge", "Ge", "Ge", "Ge", "Ge", "Ge", "Ge", "Ge", "Ge", "Ge", "Ge", "Ge", "Ge", "Ge", "Ge", "Ge", "Ge", "Ge", "Ge", "Ge", "Ge", "Ge", "Ge", "Ge", "Ge", "Ge", "Ge", "Ge", "Ge", "Ge", "Ge", "Ge", "Ge", "Ge", "Ge", "Ge", "Ge", "Ge", "Ge", "Ge", "Ge", "Ge", "Ge", "Ge", "Ge", "Ge", "Ge", "Ge", "Ge", "Ge", "Ge", "Ge", "Ge", "Ge", "Ge", "Ge", "Ge", "Ge", "Ge", "Ge", "Ge", "Ge", "Ge", "Ge", "Ge", "Ge", "Ge", "Ge", "Ge", "Zn", "Zn", "Zn", "Zn", "Zn", "Zn", "Zn", "Zn", "Au", "Au", "Au", "Au", "Au", "Au", "Au", "Au", "Au", "Zn", "Zn", "Zn", "Zn", "Zn", "Zn", "Zn", "Zn", "Zn", "Au", "Au", "Au", "Au", "Au", "Au", "Au", "Au", "Au", "Zn", "Zn", "Zn", "Zn", "Zn", "Zn", "Zn", "Zn", "Zn", "Au", "Au", "Au", "Au", "Au", "Au", "Au", "Au", "Au"], "cartesian_positions_angstrom": [[-1.603, 1.722, -17.363], [-0.992, 4.613, -17.332], [-4.98, 2.612, -17.186], [-7.563, 6.325, -17.065], [-4.484, 5.624, -17.19], [-7.148, 9.395, -17.131], [-3.819, 8.421, -17.114], [1.952, 4.388, -17.159], [-10.474, 6.444, -16.961], [0.224, 2.704, -15.785], [-2.419, 6.411, -15.815], [0.555, 6.369, -15.855], [-9.232, 4.439, -15.613], [-6.277, 4.567, -15.625], [-8.751, 8.116, -15.574], [-2.897, 3.542, -15.676], [-7.877, 10.737, -14.605], [-6.021, 7.494, -14.493], [1.657, 4.467, -14.335], [-4.941, 2.4, -14.361], [-3.561, 8.277, -14.28], [-0.958, 4.8, -14.316], [-4.263, 5.515, -14.176], [-1.555, 1.494, -14.184], [-10.461, 7.006, -13.928], [-7.948, 5.966, -13.911], [-8.049, 9.922, -12.168], [-5.988, 8.53, -12.162], [-3.958, 4.295, -12.102], [-6.021, 2.893, -12.102], [-1.996, 2.742, -12.116], [-10.037, 8.416, -12.016], [0.002, 4.236, -12.077], [-8.037, 4.402, -12.046], [-2.022, 7.105, -10.113], [-6.002, 7.11, -10.103], [-8.035, 11.335, -10.098], [-0.002, 5.695, -10.097], [-4.01, 5.662, -10.06], [-2.002, 1.424, -10.055], [-10.042, 7.082, -9.974], [-8.016, 5.696, -9.978], [-1.989, 8.491, -8.053], [-6.014, 8.508, -8.054], [-8.034, 9.935, -8.054], [-0.017, 4.287, -8.053], [-2.006, 2.833, -8.033], [-4.01, 4.266, -8.035], [1.982, 2.855, -8.004], [-8.005, 4.242, -8.012], [-6.02, 7.095, -6.02], [-2.007, 7.095, -6.02], [-10.033, 7.095, -6.02], [-2.007, 1.419, -6.02], [-8.027, 5.676, -6.02], [-4.013, 5.676, -6.02], [0.0, 0.0, -6.02], [0.0, 5.676, -6.02], [-8.027, 4.257, -4.013], [-4.013, 4.257, -4.013], [-8.027, 9.932, -4.013], [0.0, 4.257, -4.013], [-6.02, 8.514, -4.013], [-6.02, 2.838, -4.013], [2.007, 2.838, -4.013], [-2.007, 2.838, -4.013], [-6.02, 7.095, -2.007], [-2.007, 7.095, -2.007], [-10.033, 7.095, -2.007], [-2.007, 1.419, -2.007], [-8.027, 5.676, -2.007], [-4.013, 5.676, -2.007], [0.0, 0.0, -2.007], [0.0, 5.676, -2.007], [-8.027, 4.257, 0.0], [-4.013, 4.257, 0.0], [-8.027, 9.932, 0.0], [0.0, 4.257, 0.0], [-6.02, 8.514, 0.0], [-6.02, 2.838, 0.0], [2.007, 2.838, 0.0], [-2.007, 2.838, 0.0], [-6.02, 7.095, 2.007], [-2.007, 7.095, 2.007], [-10.033, 7.095, 2.007], [-2.007, 1.419, 2.007], [-8.027, 5.676, 2.007], [-4.013, 5.676, 2.007], [0.0, 0.0, 2.007], [0.0, 5.676, 2.007], [-8.027, 4.257, 4.013], [-4.013, 4.257, 4.013], [-8.027, 9.932, 4.013], [0.0, 4.257, 4.013], [-6.02, 8.514, 4.013], [-6.02, 2.838, 4.013], [2.007, 2.838, 4.013], [-2.007, 2.838, 4.013], [-6.02, 7.095, 6.02], [-2.007, 7.095, 6.02], [-10.033, 7.095, 6.02], [-2.007, 1.419, 6.02], [-8.027, 5.676, 6.02], [-4.013, 5.676, 6.02], [0.0, 0.0, 6.02], [0.0, 5.676, 6.02], [-8.006, 9.915, 8.008], [-2.028, 2.853, 8.006], [-8.031, 4.263, 8.031], [-2.011, 8.506, 8.034], [-0.011, 4.265, 8.059], [-4.03, 4.28, 8.051], [-6.005, 8.485, 8.051], [2.007, 2.835, 8.055], [-8.017, 11.369, 9.973], [-2.018, 1.4, 9.972], [-8.033, 5.666, 10.052], [-2.013, 7.1, 10.057], [-10.022, 7.114, 10.102], [-0.016, 5.659, 10.111], [-6.031, 7.086, 10.101], [-4.013, 5.672, 10.106], [-8.022, 10.052, 12.026], [-1.996, 2.696, 12.034], [-6.023, 8.547, 12.079], [-4.014, 4.197, 12.085], [-8.018, 4.33, 12.106], [-2.047, 8.45, 12.105], [-0.032, 4.246, 12.187], [-10.005, 8.534, 12.168], [-2.204, 1.128, 13.878], [-11.71, 5.832, 13.936], [-8.409, 5.567, 14.18], [-1.693, 7.222, 14.177], [-5.012, 7.995, 14.316], [-2.439, 4.479, 14.253], [-5.065, 4.687, 14.354], [-7.618, 8.284, 14.301], [0.028, 5.177, 14.588], [-10.1, 7.644, 14.571], [-7.098, 3.559, 15.702], [2.774, 4.574, 15.603], [-0.744, 2.49, 15.568], [-6.523, 6.398, 15.847], [-3.728, 2.55, 15.645], [-3.561, 6.35, 15.807], [-6.233, 10.097, 15.745], [-11.598, 6.273, 17.015], [-7.925, 8.372, 17.156], [-2.111, 4.323, 17.034], [1.548, 6.41, 17.054], [0.985, 3.549, 17.122], [-1.575, 7.286, 17.2], [-5.004, 4.487, 17.211], [-5.013, 8.172, 17.291], [-8.471, 5.508, 17.318], [-0.844, 2.337, 18.688], [2.832, 4.632, 18.74], [-9.855, 7.37, 18.706], [-3.675, 2.653, 18.703], [-0.324, 5.386, 18.673], [-7.013, 3.521, 18.742], [-3.487, 6.18, 18.728], [-6.338, 10.012, 18.768], [-6.407, 6.437, 18.781], [0.906, 3.594, 20.299], [-11.688, 6.196, 20.294], [-7.8, 8.292, 20.228], [-2.186, 4.252, 20.22], [1.539, 6.476, 20.316], [-5.005, 4.529, 20.206], [-1.632, 7.313, 20.228], [-8.385, 5.471, 20.244], [-4.883, 8.11, 20.262], [-0.946, 2.412, 21.817], [2.878, 4.558, 21.785], [-9.802, 7.342, 21.772], [-3.814, 2.74, 21.847], [-0.446, 5.487, 21.869], [-6.956, 3.516, 21.774], [-3.482, 6.087, 21.786], [-6.238, 9.975, 21.715], [-6.318, 6.43, 21.74]]}, "structure_relaxed_in_r2scan": {"lattice_angstrom": [[4.013, 5.676, 0.0], [-12.04, 5.676, 0.0], [5.319, -2.017, 40.396]], "species": ["Zn", "Zn", "Zn", "Zn", "Zn", "Zn", "Zn", "Zn", "Zn", "Au", "Au", "Au", "Au", "Au", "Au", "Au", "Au", "Au", "Zn", "Zn", "Zn", "Zn", "Zn", "Zn", "Zn", "Zn", "Ge", "Ge", "Ge", "Ge", "Ge", "Ge", "Ge", "Ge", "Ge", "Ge", "Ge", "Ge", "Ge", "Ge", "Ge", "Ge", "Ge", "Ge", "Ge", "Ge", "Ge", "Ge", "Ge", "Ge", "Ge", "Ge", "Ge", "Ge", "Ge", "Ge", "Ge", "Ge", "Ge", "Ge", "Ge", "Ge", "Ge", "Ge", "Ge", "Ge", "Ge", "Ge", "Ge", "Ge", "Ge", "Ge", "Ge", "Ge", "Ge", "Ge", "Ge", "Ge", "Ge", "Ge", "Ge", "Ge", "Ge", "Ge", "Ge", "Ge", "Ge", "Ge", "Ge", "Ge", "Ge", "Ge", "Ge", "Ge", "Ge", "Ge", "Ge", "Ge", "Ge", "Ge", "Ge", "Ge", "Ge", "Ge", "Ge", "Ge", "Ge", "Ge", "Ge", "Ge", "Ge", "Ge", "Ge", "Ge", "Ge", "Ge", "Ge", "Ge", "Ge", "Ge", "Ge", "Ge", "Ge", "Ge", "Ge", "Ge", "Ge", "Ge", "Ge", "Ge", "Zn", "Zn", "Zn", "Zn", "Zn", "Zn", "Zn", "Zn", "Au", "Au", "Au", "Au", "Au", "Au", "Au", "Au", "Au", "Zn", "Zn", "Zn", "Zn", "Zn", "Zn", "Zn", "Zn", "Zn", "Au", "Au", "Au", "Au", "Au", "Au", "Au", "Au", "Au", "Zn", "Zn", "Zn", "Zn", "Zn", "Zn", "Zn", "Zn", "Zn", "Au", "Au", "Au", "Au", "Au", "Au", "Au", "Au", "Au"], "cartesian_positions_angstrom": [[-1.606, 1.732, -17.306], [-0.961, 4.61, -17.27], [-4.969, 2.604, -17.122], [-7.571, 6.36, -16.966], [-4.481, 5.654, -17.115], [-7.159, 9.411, -17.09], [-3.785, 8.404, -17.072], [1.993, 4.401, -17.057], [-10.461, 6.408, -16.882], [0.238, 2.705, -15.766], [-2.397, 6.409, -15.764], [0.571, 6.364, -15.804], [-9.222, 4.364, -15.568], [-6.288, 4.532, -15.608], [-8.776, 8.15, -15.515], [-2.89, 3.554, -15.688], [-7.89, 10.75, -14.623], [-6.033, 7.451, -14.505], [1.651, 4.457, -14.285], [-4.932, 2.429, -14.35], [-3.576, 8.262, -14.246], [-0.952, 4.787, -14.297], [-4.271, 5.485, -14.185], [-1.537, 1.519, -14.181], [-10.498, 7.018, -13.914], [-7.986, 5.976, -13.925], [-8.036, 9.935, -12.178], [-5.988, 8.513, -12.178], [-3.96, 4.294, -12.102], [-6.038, 2.906, -12.08], [-2.009, 2.72, -12.104], [-10.027, 8.43, -12.005], [-0.013, 4.226, -12.046], [-8.059, 4.408, -12.052], [-2.031, 7.091, -10.095], [-6.001, 7.101, -10.1], [-8.04, 11.343, -10.095], [-0.001, 5.699, -10.071], [-4.012, 5.646, -10.042], [-2.008, 1.43, -10.023], [-10.045, 7.085, -9.956], [-8.02, 5.699, -9.968], [-1.999, 8.498, -8.055], [-6.014, 8.51, -8.058], [-8.025, 9.931, -8.058], [-0.019, 4.28, -8.046], [-2.006, 2.836, -8.021], [-4.013, 4.257, -8.024], [1.988, 2.861, -7.998], [-8.012, 4.245, -8.007], [-6.02, 7.095, -6.02], [-2.007, 7.095, -6.02], [-10.033, 7.095, -6.02], [-2.007, 1.419, -6.02], [-8.027, 5.676, -6.02], [-4.013, 5.676, -6.02], [0.0, 0.0, -6.02], [0.0, 5.676, -6.02], [-8.027, 4.257, -4.013], [-4.013, 4.257, -4.013], [-8.027, 9.932, -4.013], [0.0, 4.257, -4.013], [-6.02, 8.514, -4.013], [-6.02, 2.838, -4.013], [2.007, 2.838, -4.013], [-2.007, 2.838, -4.013], [-6.02, 7.095, -2.007], [-2.007, 7.095, -2.007], [-10.033, 7.095, -2.007], [-2.007, 1.419, -2.007], [-8.027, 5.676, -2.007], [-4.013, 5.676, -2.007], [0.0, 0.0, -2.007], [0.0, 5.676, -2.007], [-8.027, 4.257, 0.0], [-4.013, 4.257, 0.0], [-8.027, 9.932, 0.0], [0.0, 4.257, 0.0], [-6.02, 8.514, 0.0], [-6.02, 2.838, 0.0], [2.007, 2.838, 0.0], [-2.007, 2.838, 0.0], [-6.02, 7.095, 2.007], [-2.007, 7.095, 2.007], [-10.033, 7.095, 2.007], [-2.007, 1.419, 2.007], [-8.027, 5.676, 2.007], [-4.013, 5.676, 2.007], [0.0, 0.0, 2.007], [0.0, 5.676, 2.007], [-8.027, 4.257, 4.013], [-4.013, 4.257, 4.013], [-8.027, 9.932, 4.013], [0.0, 4.257, 4.013], [-6.02, 8.514, 4.013], [-6.02, 2.838, 4.013], [2.007, 2.838, 4.013], [-2.007, 2.838, 4.013], [-6.02, 7.095, 6.02], [-2.007, 7.095, 6.02], [-10.033, 7.095, 6.02], [-2.007, 1.419, 6.02], [-8.027, 5.676, 6.02], [-4.013, 5.676, 6.02], [0.0, 0.0, 6.02], [0.0, 5.676, 6.02], [-8.007, 9.912, 8.002], [-2.023, 2.852, 8.005], [-8.026, 4.257, 8.023], [-2.006, 8.511, 8.029], [-0.005, 4.261, 8.063], [-4.024, 4.277, 8.059], [-6.004, 8.49, 8.052], [2.008, 2.84, 8.056], [-8.01, 11.364, 9.961], [-2.013, 1.392, 9.961], [-8.021, 5.654, 10.032], [-2.007, 7.118, 10.048], [-10.013, 7.102, 10.091], [-0.018, 5.664, 10.111], [-6.028, 7.083, 10.091], [-3.999, 5.687, 10.101], [-8.032, 10.056, 12.035], [-1.98, 2.69, 12.04], [-6.012, 8.563, 12.07], [-4.001, 4.188, 12.081], [-8.002, 4.353, 12.115], [-2.043, 8.443, 12.125], [-0.024, 4.249, 12.196], [-10.002, 8.521, 12.165], [-2.205, 1.131, 13.904], [-11.695, 5.827, 13.962], [-8.423, 5.548, 14.195], [-1.662, 7.243, 14.209], [-5.007, 8.012, 14.33], [-2.428, 4.464, 14.244], [-5.074, 4.657, 14.368], [-7.588, 8.289, 14.287], [0.04, 5.172, 14.601], [-10.081, 7.641, 14.568], [-7.11, 3.551, 15.743], [2.808, 4.516, 15.59], [-0.739, 2.519, 15.548], [-6.519, 6.386, 15.827], [-3.704, 2.559, 15.663], [-3.56, 6.337, 15.778], [-6.235, 10.096, 15.759], [-11.593, 6.296, 16.988], [-7.931, 8.351, 17.118], [-2.104, 4.332, 17.005], [1.575, 6.363, 17.008], [0.978, 3.578, 17.124], [-1.603, 7.321, 17.175], [-5.008, 4.487, 17.189], [-5.044, 8.159, 17.25], [-8.484, 5.562, 17.291], [-0.866, 2.339, 18.649], [2.873, 4.64, 18.72], [-9.866, 7.389, 18.678], [-3.672, 2.677, 18.684], [-0.34, 5.446, 18.6], [-7.05, 3.517, 18.73], [-3.498, 6.192, 18.714], [-6.307, 9.99, 18.746], [-6.383, 6.4, 18.77], [0.868, 3.652, 20.235], [-11.691, 6.217, 20.233], [-7.798, 8.289, 20.175], [-2.163, 4.277, 20.172], [1.508, 6.445, 20.292], [-5.008, 4.492, 20.183], [-1.62, 7.322, 20.215], [-8.398, 5.497, 20.21], [-4.898, 8.11, 20.252], [-0.931, 2.394, 21.737], [2.894, 4.544, 21.715], [-9.828, 7.378, 21.7], [-3.769, 2.738, 21.803], [-0.488, 5.489, 21.874], [-6.979, 3.54, 21.727], [-3.512, 6.082, 21.714], [-6.265, 10.013, 21.656], [-6.33, 6.44, 21.695]]}}, {"contact_face": "(110)", "contact_strains_percent": [4.1, 4.1], "area_angstrom2": 45.6, "formula": "Au19Ge52Zn21", "electron_barrier_eV": 0.64, "hole_barrier_eV": 0.01, "interface_energy_J_per_m2": 0.7, "k_mesh": [6, 4, 1], "largest_force_eV_per_angstrom": 0.086, "relaxation_settled": true, "thickest_mixed_layer_angstrom": 0.0, "contact_atoms": 40, "contact_atoms_over_3.6_angstrom_from_the_semiconductors": 30, "structure_from_the_learned_potential": {"lattice_angstrom": [[0.0, 5.676, 0.0], [-8.027, 0.0, 0.0], [0.843, -0.993, 41.068]], "species": ["Zn", "Zn", "Zn", "Au", "Au", "Au", "Au", "Zn", "Au", "Zn", "Zn", "Ge", "Ge", "Ge", "Ge", "Ge", "Ge", "Ge", "Ge", "Ge", "Ge", "Ge", "Ge", "Ge", "Ge", "Ge", "Ge", "Ge", "Ge", "Ge", "Ge", "Ge", "Ge", "Ge", "Ge", "Ge", "Ge", "Ge", "Ge", "Ge", "Ge", "Ge", "Ge", "Ge", "Ge", "Ge", "Ge", "Ge", "Ge", "Ge", "Ge", "Ge", "Ge", "Ge", "Ge", "Ge", "Ge", "Ge", "Ge", "Ge", "Ge", "Ge", "Ge", "Zn", "Zn", "Au", "Zn", "Au", "Au", "Au", "Au", "Zn", "Zn", "Zn", "Au", "Zn", "Au", "Zn", "Au", "Zn", "Au", "Zn", "Au", "Zn", "Au", "Zn", "Au", "Zn", "Au", "Zn", "Au", "Zn"], "cartesian_positions_angstrom": [[-3.878, 0.403, -16.317], [-1.052, 2.475, -16.25], [-6.7, 3.828, -16.272], [-3.836, 3.09, -16.233], [-1.287, 5.118, -16.276], [-6.815, 1.027, -16.264], [-5.306, 5.048, -14.317], [-2.729, 4.442, -14.219], [-2.282, 1.412, -14.222], [-5.374, 2.038, -14.317], [-7.979, 0.026, -14.078], [-1.981, 2.81, -12.148], [-7.981, 4.275, -12.105], [-6.028, 2.76, -12.091], [-4.079, 4.268, -12.015], [-1.988, 1.431, -10.069], [0.002, 5.643, -10.054], [-4.004, 0.038, -10.044], [-6.032, 1.406, -10.045], [-4.011, 4.264, -8.046], [-2.004, 2.833, -8.039], [-6.021, 2.83, -8.038], [-0.001, 4.257, -8.026], [-6.02, 1.419, -6.02], [-2.007, 1.419, -6.02], [-4.013, 0.0, -6.02], [0.0, 0.0, -6.02], [-4.013, 4.257, -4.013], [0.0, 4.257, -4.013], [-2.007, 2.838, -4.013], [-6.02, 2.838, -4.013], [-2.007, 1.419, -2.007], [-6.02, 1.419, -2.007], [0.0, 0.0, -2.007], [-4.013, 0.0, -2.007], [0.0, 4.257, 0.0], [-4.013, 4.257, 0.0], [-6.02, 2.838, 0.0], [-2.007, 2.838, 0.0], [-6.02, 1.419, 2.007], [-2.007, 1.419, 2.007], [-4.013, 0.0, 2.007], [0.0, 0.0, 2.007], [-4.013, 4.257, 4.013], [0.0, 4.257, 4.013], [-2.007, 2.838, 4.013], [-6.02, 2.838, 4.013], [-2.007, 1.419, 6.02], [-6.02, 1.419, 6.02], [0.0, 0.0, 6.02], [-4.013, 0.0, 6.02], [-4.02, 4.257, 8.026], [-2.012, 2.831, 8.035], [-6.02, 2.83, 8.042], [0.001, 4.262, 8.042], [-2.027, 1.401, 10.038], [-8.023, 0.036, 10.038], [-4.024, 5.64, 10.056], [-6.012, 1.43, 10.076], [-0.06, 4.272, 12.011], [-2.013, 2.771, 12.066], [-3.983, 4.261, 12.099], [-6.004, 2.796, 12.164], [-4.027, 0.007, 14.066], [-1.269, 2.088, 14.265], [-6.332, 1.467, 14.287], [-6.757, 4.416, 14.276], [-1.273, 5.124, 14.232], [-2.802, 1.063, 16.132], [-5.353, 5.186, 16.323], [-7.967, 3.163, 16.312], [-2.671, 3.852, 16.151], [-5.055, 2.504, 16.316], [-7.948, 0.461, 16.339], [-4.064, 3.712, 18.526], [-3.998, 0.775, 18.468], [-1.417, 5.044, 18.282], [-1.514, 2.145, 18.277], [-6.595, 1.616, 18.409], [-6.78, 4.438, 18.473], [-2.933, 1.908, 20.627], [-2.774, 4.768, 20.655], [-8.314, 3.292, 20.386], [-8.2, 0.509, 20.37], [-5.442, 5.577, 20.577], [-5.535, 2.815, 20.55], [-1.501, 5.983, 22.69], [-1.656, 3.12, 22.675], [-6.888, 1.685, 22.488], [-7.068, 4.512, 22.512], [-4.348, 3.824, 22.771], [-4.273, 0.962, 22.777]]}, "structure_relaxed_in_r2scan": {"lattice_angstrom": [[0.0, 5.676, 0.0], [-8.027, 0.0, 0.0], [0.852, -0.913, 41.213]], "species": ["Zn", "Zn", "Zn", "Au", "Au", "Au", "Au", "Zn", "Au", "Zn", "Zn", "Ge", "Ge", "Ge", "Ge", "Ge", "Ge", "Ge", "Ge", "Ge", "Ge", "Ge", "Ge", "Ge", "Ge", "Ge", "Ge", "Ge", "Ge", "Ge", "Ge", "Ge", "Ge", "Ge", "Ge", "Ge", "Ge", "Ge", "Ge", "Ge", "Ge", "Ge", "Ge", "Ge", "Ge", "Ge", "Ge", "Ge", "Ge", "Ge", "Ge", "Ge", "Ge", "Ge", "Ge", "Ge", "Ge", "Ge", "Ge", "Ge", "Ge", "Ge", "Ge", "Zn", "Zn", "Au", "Zn", "Au", "Au", "Au", "Au", "Zn", "Zn", "Zn", "Au", "Zn", "Au", "Zn", "Au", "Zn", "Au", "Zn", "Au", "Zn", "Au", "Zn", "Au", "Zn", "Au", "Zn", "Au", "Zn"], "cartesian_positions_angstrom": [[-3.928, 0.335, -16.37], [-1.138, 2.526, -16.308], [-6.681, 3.9, -16.314], [-3.922, 3.03, -16.302], [-1.249, 5.179, -16.304], [-6.858, 1.169, -16.124], [-5.29, 5.026, -14.298], [-2.705, 4.38, -14.258], [-2.278, 1.418, -14.222], [-5.315, 2.007, -14.209], [-8.004, 0.002, -14.032], [-1.986, 2.801, -12.118], [-7.971, 4.258, -12.078], [-6.006, 2.76, -12.022], [-4.07, 4.293, -12.008], [-1.986, 1.428, -10.05], [-0.002, 5.641, -10.045], [-3.993, 0.039, -10.027], [-6.027, 1.387, -10.01], [-4.002, 4.255, -8.038], [-1.998, 2.839, -8.031], [-6.019, 2.84, -8.028], [-0.002, 4.255, -8.02], [-6.02, 1.419, -6.02], [-2.007, 1.419, -6.02], [-4.013, 0.0, -6.02], [0.0, 0.0, -6.02], [-4.013, 4.257, -4.013], [0.0, 4.257, -4.013], [-2.007, 2.838, -4.013], [-6.02, 2.838, -4.013], [-2.007, 1.419, -2.007], [-6.02, 1.419, -2.007], [0.0, 0.0, -2.007], [-4.013, 0.0, -2.007], [0.0, 4.257, 0.0], [-4.013, 4.257, 0.0], [-6.02, 2.838, 0.0], [-2.007, 2.838, 0.0], [-6.02, 1.419, 2.007], [-2.007, 1.419, 2.007], [-4.013, 0.0, 2.007], [0.0, 0.0, 2.007], [-4.013, 4.257, 4.013], [0.0, 4.257, 4.013], [-2.007, 2.838, 4.013], [-6.02, 2.838, 4.013], [-2.007, 1.419, 6.02], [-6.02, 1.419, 6.02], [0.0, 0.0, 6.02], [-4.013, 0.0, 6.02], [-4.027, 4.256, 8.014], [-2.022, 2.84, 8.023], [-6.025, 2.848, 8.022], [-0.006, 4.256, 8.03], [-2.041, 1.394, 10.005], [-8.027, 0.054, 10.005], [-4.042, 5.649, 10.031], [-6.019, 1.434, 10.032], [-0.096, 4.306, 11.97], [-2.037, 2.795, 11.997], [-4.021, 4.272, 12.057], [-6.051, 2.811, 12.09], [-3.946, -0.01, 14.037], [-1.389, 2.044, 14.183], [-6.249, 1.466, 14.222], [-6.699, 4.403, 14.207], [-1.243, 5.06, 14.233], [-2.768, 1.068, 16.154], [-5.354, 5.281, 16.264], [-7.973, 3.145, 16.254], [-2.647, 3.851, 16.19], [-5.118, 2.537, 16.352], [-7.99, 0.431, 16.315], [-4.105, 3.837, 18.482], [-4.005, 0.888, 18.504], [-1.377, 5.017, 18.385], [-1.529, 2.146, 18.329], [-6.711, 1.534, 18.378], [-6.761, 4.415, 18.469], [-2.892, 1.968, 20.687], [-2.772, 4.755, 20.686], [-8.171, 3.253, 20.468], [-8.188, 0.481, 20.452], [-5.412, 5.579, 20.603], [-5.507, 2.74, 20.526], [-1.533, 5.954, 22.745], [-1.602, 3.172, 22.762], [-6.845, 1.591, 22.593], [-7.021, 4.487, 22.63], [-4.34, 3.759, 22.77], [-4.246, 0.902, 22.817]]}}], "notes_on_the_results": {"notes": ["at hole barriers under 0.02 eV the Fermi level is inside r²SCAN's own valence band, whose holes may hold the barrier up", "the search could add or remove atoms at the chemical potentials given, as if from a reservoir, and the interface energy includes what that gained; had the two crystals been their only source, with pure elements left over, the same cells would give 0.79 J/m², or less if those elements reacted in turn"]}, "run_times": ["structure search with the learned potential PET-MAD, 5 runs (92 to 189 atoms): 477 to 686 s each on 16 vCPUs (AMD EPYC, Intel Xeon).", "r²SCAN relaxation in our DFT code, 2 runs (183 to 189 atoms): 158 to 199 s each on 60 vCPUs (Intel Xeon).", "r²SCAN single point in our DFT code (189 atoms): 1,235 s on 60 vCPUs (AMD EPYC).", "r²SCAN relaxation in our DFT code, 2 runs (92 to 129 atoms): 96 to 164 s each on 16 vCPUs (Intel Xeon).", "r²SCAN single point in our DFT code, 2 runs (92 to 129 atoms): 164 to 250 s each on 16 vCPUs (AMD EPYC).", "r²SCAN single point in our DFT code (183 atoms): 119 s on 60 vCPUs (AMD EPYC)."]}